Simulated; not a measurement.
{"material": "amorphous SiO₂/largely crystalline HfO₂ with an oxide layer of 75% Nb and 25% Ca", "family": "dipole layers between amorphous silica and largely crystalline hafnia", "design": {"dopant": "Ca", "codopant": "Nb", "share": 75}, "added_cations_1e14_per_cm2": {"Ca": 1.81, "Nb": 5.44}, "method": "Learned potentials made this structure. NEP89 quenched the two films, and PET-MAD relaxed them, and then, with every mass set to 25 u, melted the middle of the stack at 5000 K, held it at 3200 K for 4.5 ps, cooled it to 1400 K in 9 ps and then to 100 K, and relaxed it. r²SCAN at 500 eV (PAW, Γ point, dipole correction) then relaxed it for up to 12 steps, towards 0.12 eV/Å. Atoms tagged 0 stayed where the potentials put them, and those tagged 2 moved as one body. The undoped stacks' and crystalline oxides' values were calculated beforehand in the DFT code, with the same PAW files. A threshold shift is the vacuum step of a blank, which is the same stack with a layer of HfO₂, less this stack's.", "check_against_measurements": "This method missed its check: for six elements, differences between mean shifts were 0.32 V off, where 0.25 was allowed and predicting no change gives 0.44. That supports a large change's direction, and not its size. The other quantities are unchecked. No measured shift was compared for Ca. No measured shift was compared for Nb.", "limits": "There is no silicon channel, gate metal or fixed charge, and the layer was put at the interface by hand. The potentials have no explicit long-range electrostatics. PET-MAD's energies favour large dipoles more than r²SCAN's do, so it probably exaggerates differences between layers. The slab's free faces can set its gap. The melt's height is fixed by an assumed volume for each oxide, which the added thickness mostly repeats.", "note": "This is one small glass. Its step scatters from glass to glass by 0.6 to 1.2 V, depending on the layer, so only the mean of many is a prediction. A state's shares are as the DFT code divides it among the atoms, and another division would give other shares.", "zero_of_the_shifts": "The blank only adds HfO₂ to HfO₂, which should shift nothing, yet its vacuum step lies 0.26 ± 0.05 V from that of the stack with no layer, for an unknown cause. So the zero of these shifts is unsure by about that much, and those from the blank were mostly more negative than the measured ones.", "threshold_shift_of_all_cells_V": {"mean": -0.289, "standard_error": 0.073, "cells": 126, "mean_from_the_stack_with_no_layer": -0.029}, "r2SCAN": {"vacuum_step_hafnia_less_silica_eV": -1.832, "slab_gap_eV": 2.637, "highest_filled_state_shares": {"Si": 0.04, "O": 0.94, "Hf": 0.0, "Nb": 0.0, "Ca": 0.02}, "lowest_empty_state_shares": {"Si": 0.0, "O": 0.3, "Hf": 0.07, "Nb": 0.63, "Ca": 0.0}, "threshold_shift_V": 0.227, "largest_force_left_eV_per_angstrom": 0.328, "dopants": {"Ca": {"effective_coordination_number": 4.94, "oxygen_bond_angstrom": 2.329, "share_of_its_oxygens_on_Si": 0.64, "share_of_its_oxygens_on_Hf": 0.36}, "Nb": {"effective_coordination_number": 5.3, "oxygen_bond_angstrom": 1.966, "share_of_its_oxygens_on_Si": 0.27, "share_of_its_oxygens_on_Hf": 0.67}}, "Si_O_Si_bridges": 40, "oxygens_on_one_Si": 17, "O_O_bonds": 0}, "structure_from_the_learned_potentials": {"cell_angstrom": [10.5, 10.5, 30.0], "elements": "Si Si O O Si O O Si O Si Si Si O O O O Si Si O O O O Si O O O O O Si O Si O O O O O Si O Si O Si O O O O O O O O O Si O Si Si Si Si O Si O O O O O Si Si O O O O O O Si O Hf O Hf O O O O O O O O O Hf O Hf Hf O O O O O O Hf Hf O Hf Hf O O O O O O Hf Hf O Hf Hf Hf O O Hf O Hf O O Hf O Hf O O Hf Hf O Hf O O O O O O Hf O O O O Hf O Hf O O O O O O O O O O Nb Nb O Ca O O Ca O Nb O O O Nb Nb O Nb O", "tags": "0110000100011010001011010101101001010110101110000001011100011110110101012221211111212112122112121111211222211121222122222222121122211122112211111111111111111111111111111", "positions_angstrom": [[4.136, 7.156, 6.631], [7.701, 0.507, 11.961], [7.956, 7.838, 17.049], [8.192, 3.64, 8.95], [0.783, 10.255, 6.283], [3.46, 0.611, 9.316], [5.888, 6.121, 8.85], [3.667, 6.608, 11.867], [10.328, 5.417, 8.228], [1.398, 2.364, 6.777], [1.23, 7.497, 6.202], [9.78, 0.298, 14.406], [8.206, 9.708, 11.093], [1.045, 3.868, 6.353], [2.896, 2.744, 10.618], [9.166, 0.664, 9.148], [3.33, 0.616, 7.708], [4.938, 7.411, 9.247], [4.497, 6.456, 13.245], [4.761, 0.127, 7.169], [7.378, 2.282, 18.436], [6.343, 7.243, 15.127], [5.347, 4.935, 7.828], [3.546, 0.511, 12.014], [4.253, 4.158, 8.737], [8.694, 0.608, 13.256], [7.31, 9.97, 7.384], [1.043, 6.422, 10.342], [8.986, 8.304, 10.999], [4.71, 5.647, 6.512], [8.548, 3.172, 10.484], [0.608, 2.029, 8.158], [0.932, 1.259, 5.648], [1.201, 0.71, 10.471], [3.703, 7.352, 8.19], [3.363, 5.187, 11.173], [5.804, 9.42, 7.453], [5.341, 3.56, 11.252], [7.607, 6.63, 15.972], [8.168, 1.87, 7.003], [0.062, 1.464, 9.575], [9.794, 10.191, 6.88], [7.734, 1.909, 11.136], [6.175, 0.253, 12.417], [2.279, 7.312, 12.401], [0.265, 6.257, 5.759], [1.03, 7.616, 7.832], [5.348, 8.243, 6.385], [2.071, 10.156, 7.302], [5.714, 8.797, 8.956], [7.937, 3.423, 7.376], [10.099, 2.708, 10.477], [8.584, 0.428, 7.627], [2.791, 1.129, 10.689], [4.059, 3.888, 10.386], [0.8, 7.007, 11.837], [6.418, 3.913, 7.199], [10.377, 4.962, 6.666], [2.784, 7.264, 5.775], [4.448, 7.506, 10.776], [10.431, 8.394, 11.779], [8.559, 4.461, 11.475], [4.757, 1.488, 14.241], [0.256, 6.779, 8.997], [4.727, 0.21, 13.151], [8.052, 7.228, 11.86], [2.973, 2.084, 7.079], [9.424, 7.668, 9.539], [0.846, 8.879, 5.432], [10.155, 5.569, 18.956], [8.918, 4.305, 6.421], [4.36, 1.753, 15.863], [3.526, 0.369, 24.504], [10.146, 7.367, 23.04], [6.012, 2.118, 22.74], [3.6, 5.468, 20.333], [6.01, 5.617, 22.747], [2.723, 8.186, 15.553], [7.452, 0.659, 20.355], [2.644, 4.752, 18.245], [4.225, 10.1, 18.621], [1.381, 5.358, 15.531], [0.761, 9.115, 22.748], [7.033, 4.885, 13.632], [0.758, 5.618, 22.753], [8.754, 5.558, 20.475], [2.013, 1.911, 18.986], [2.233, 2.118, 24.132], [6.2, 7.276, 18.372], [8.775, 3.866, 24.509], [8.735, 2.123, 22.544], [4.959, 2.203, 18.979], [9.851, 0.304, 20.941], [3.488, 2.124, 22.548], [4.751, 0.411, 20.977], [10.146, 3.867, 23.037], [9.397, 9.523, 16.941], [5.18, 5.562, 18.936], [5.999, 3.775, 18.198], [3.494, 2.119, 20.446], [6.011, 9.116, 22.745], [9.905, 7.417, 20.865], [0.898, 10.422, 17.326], [3.487, 9.115, 22.551], [3.524, 3.867, 24.506], [8.733, 5.616, 22.552], [2.232, 5.616, 24.137], [3.631, 9.317, 20.459], [1.984, 8.967, 19.097], [8.278, 9.209, 20.443], [2.232, 9.116, 24.135], [0.79, 0.326, 19.489], [8.775, 0.37, 24.499], [8.773, 7.367, 24.51], [7.481, 9.116, 24.133], [0.886, 3.258, 17.013], [10.149, 0.368, 23.032], [6.333, 3.866, 24.558], [3.483, 5.616, 22.55], [7.483, 2.118, 24.129], [3.523, 7.366, 24.505], [4.899, 0.368, 23.034], [6.336, 0.369, 24.558], [1.083, 3.866, 24.564], [0.908, 3.692, 19.046], [7.481, 5.616, 24.135], [4.68, 3.84, 20.961], [1.187, 1.55, 16.048], [1.086, 0.368, 24.558], [1.083, 7.369, 24.568], [6.333, 7.368, 24.561], [4.707, 8.028, 17.11], [7.562, 7.092, 19.948], [2.22, 0.305, 20.863], [4.895, 3.867, 23.033], [8.735, 9.113, 22.55], [9.893, 3.765, 20.855], [6.442, 9.132, 19.331], [0.761, 2.119, 22.745], [4.896, 7.365, 23.034], [5.529, 0.801, 16.688], [2.962, 9.328, 17.224], [4.441, 7.418, 20.792], [3.116, 0.627, 16.266], [7.786, 10.401, 17.672], [9.752, 9.214, 14.9], [5.015, 3.208, 16.494], [9.959, 2.026, 19.042], [2.906, 2.8, 15.394], [0.759, 0.925, 14.163], [9.766, 9.168, 19.044], [9.536, 0.945, 15.913], [4.472, 7.532, 14.95], [0.48, 7.374, 19.118], [4.032, 5.719, 15.661], [0.512, 7.257, 14.957], [2.211, 3.865, 20.582], [7.487, 4.042, 20.037], [5.063, 3.956, 13.387], [1.932, 6.623, 19.929], [6.169, 0.497, 18.426], [8.8, 6.284, 14.932], [4.582, 9.278, 13.938], [6.986, 5.579, 17.113], [2.692, 4.531, 16.335], [8.437, 5.693, 12.901], [0.353, 7.749, 17.269], [8.472, 2.28, 20.177], [10.489, 6.068, 12.879]]}, "structure_after_r2SCAN": {"cell_angstrom": [10.5, 10.5, 30.0], "elements": "Si Si O O Si O O Si O Si Si Si O O O O Si Si O O O O Si O O O O O Si O Si O O O O O Si O Si O Si O O O O O O O O O Si O Si Si Si Si O Si O O O O O Si Si O O O O O O Si O Hf O Hf O O O O O O O O O Hf O Hf Hf O O O O O O Hf Hf O Hf Hf O O O O O O Hf Hf O Hf Hf Hf O O Hf O Hf O O Hf O Hf O O Hf Hf O Hf O O O O O O Hf O O O O Hf O Hf O O O O O O O O O O Nb Nb O Ca O O Ca O Nb O O O Nb Nb O Nb O", "tags": "0110000100011010001011010101101001010110101110000001011100011110110101012221211111212112122112121111211222211121222122222222121122211122112211111111111111111111111111111", "positions_angstrom": [[4.136, 7.156, 6.631], [7.662, 0.52, 11.814], [7.909, 8.048, 16.79], [8.192, 3.64, 8.95], [0.783, 10.255, 6.283], [3.46, 0.611, 9.316], [5.888, 6.121, 8.85], [3.657, 6.57, 11.808], [10.328, 5.417, 8.228], [1.398, 2.364, 6.777], [1.23, 7.497, 6.202], [9.662, 0.51, 14.258], [8.322, 9.71, 11.096], [1.045, 3.868, 6.353], [2.848, 2.744, 10.58], [9.166, 0.664, 9.148], [3.33, 0.616, 7.708], [4.938, 7.411, 9.247], [4.546, 6.415, 13.143], [4.761, 0.127, 7.169], [7.358, 2.344, 18.054], [6.368, 7.334, 14.911], [5.347, 4.935, 7.828], [3.455, 0.476, 11.952], [4.253, 4.158, 8.737], [8.529, 0.813, 13.159], [7.31, 9.97, 7.384], [1.138, 6.41, 10.268], [9.015, 8.271, 11.033], [4.71, 5.647, 6.512], [8.527, 3.161, 10.453], [0.608, 2.029, 8.158], [0.932, 1.259, 5.648], [1.165, 0.688, 10.446], [3.703, 7.352, 8.19], [3.342, 5.171, 11.11], [5.804, 9.42, 7.453], [5.312, 3.533, 11.241], [7.662, 6.797, 15.748], [8.168, 1.87, 7.003], [0.043, 1.474, 9.566], [9.794, 10.191, 6.88], [7.656, 1.892, 10.966], [6.125, 0.167, 12.115], [2.27, 7.228, 12.394], [0.265, 6.257, 5.759], [1.03, 7.616, 7.832], [5.348, 8.243, 6.385], [2.071, 10.156, 7.302], [5.714, 8.797, 8.956], [7.937, 3.423, 7.376], [10.079, 2.699, 10.498], [8.584, 0.428, 7.627], [2.736, 1.136, 10.644], [4.04, 3.858, 10.368], [0.822, 6.886, 11.768], [6.418, 3.913, 7.199], [10.377, 4.962, 6.666], [2.784, 7.264, 5.775], [4.419, 7.522, 10.76], [10.461, 8.282, 11.83], [8.453, 4.443, 11.426], [4.865, 1.521, 13.957], [0.256, 6.779, 8.997], [4.74, 0.219, 12.931], [8.024, 7.238, 11.852], [2.973, 2.084, 7.079], [9.452, 7.644, 9.576], [0.846, 8.879, 5.432], [10.127, 5.762, 18.475], [8.918, 4.305, 6.421], [4.501, 1.812, 15.552], [3.493, 0.564, 23.985], [10.113, 7.562, 22.522], [5.979, 2.312, 22.222], [3.522, 5.606, 19.827], [5.976, 5.812, 22.229], [2.699, 8.259, 15.214], [7.308, 0.901, 20.111], [2.465, 5.094, 17.872], [4.047, 10.429, 18.162], [1.45, 5.569, 14.961], [0.728, 9.31, 22.23], [7.158, 4.86, 13.73], [0.725, 5.813, 22.235], [8.705, 5.763, 19.962], [1.976, 2.118, 18.409], [2.2, 2.313, 23.614], [6.042, 7.418, 18.11], [8.741, 4.061, 23.99], [8.702, 2.318, 22.026], [4.903, 2.436, 18.482], [9.76, 0.605, 20.412], [3.455, 2.319, 22.03], [4.758, 0.658, 20.426], [10.112, 4.062, 22.519], [9.35, 9.647, 16.696], [5.102, 5.639, 18.443], [6.125, 3.953, 17.716], [3.418, 2.308, 19.931], [5.978, 9.311, 22.226], [9.886, 7.518, 20.398], [0.943, 10.57, 16.921], [3.453, 9.31, 22.033], [3.491, 4.062, 23.988], [8.699, 5.811, 22.034], [2.199, 5.811, 23.618], [3.713, 9.467, 19.94], [2.03, 9.066, 18.699], [8.164, 9.494, 19.869], [2.198, 9.31, 23.617], [0.802, 0.518, 19.038], [8.741, 0.565, 23.98], [8.74, 7.562, 23.992], [7.448, 9.31, 23.614], [0.822, 3.534, 16.548], [10.116, 0.562, 22.513], [6.3, 4.061, 24.04], [3.45, 5.811, 22.032], [7.45, 2.313, 23.61], [3.49, 7.561, 23.987], [4.866, 0.563, 22.516], [6.302, 0.564, 24.04], [1.05, 4.06, 24.046], [0.808, 3.912, 18.605], [7.448, 5.811, 23.617], [4.616, 4.01, 20.464], [1.274, 1.769, 15.759], [1.053, 0.563, 24.04], [1.05, 7.564, 24.05], [6.3, 7.562, 24.042], [4.64, 8.209, 16.814], [7.516, 7.365, 19.54], [2.23, 0.511, 20.369], [4.862, 4.062, 22.514], [8.702, 9.308, 22.032], [9.848, 3.974, 20.359], [6.068, 9.325, 19.078], [0.728, 2.314, 22.226], [4.862, 7.56, 22.516], [5.646, 0.84, 16.418], [2.858, 9.478, 16.8], [4.485, 7.534, 20.194], [3.184, 0.748, 15.842], [7.883, 10.384, 17.883], [9.709, 9.408, 14.643], [5.297, 3.242, 15.988], [9.947, 2.217, 18.558], [3.008, 2.969, 15.166], [0.616, 1.198, 13.981], [9.924, 9.314, 18.731], [9.379, 1.064, 15.778], [4.499, 7.609, 14.746], [0.521, 7.545, 18.754], [4.099, 5.801, 15.551], [0.525, 7.527, 14.61], [2.131, 3.993, 20.117], [7.471, 4.218, 19.525], [5.185, 3.976, 13.391], [1.873, 6.817, 19.743], [5.987, 0.698, 18.252], [8.888, 6.497, 14.751], [4.626, 9.318, 13.76], [7.096, 5.71, 16.869], [2.599, 4.741, 15.966], [8.463, 5.677, 12.843], [0.357, 7.943, 16.884], [8.468, 2.405, 19.731], [10.478, 5.883, 12.697]]}, "run_times": ["melt and quench of 2 cells with the learned potential PET-MAD, 64 runs (169 atoms): 3,051 to 6,367 s each on 4 vCPUs (AMD EPYC).", "r²SCAN relaxation, 128 runs (169 atoms): 98 to 828 s each on 16 vCPUs (AMD EPYC, Intel Xeon).", "HSE06 single point, 3 runs (169 atoms): 492 to 898 s each on 16 vCPUs (AMD EPYC, Intel Xeon)."]}